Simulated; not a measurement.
{"material": "amorphous Ge₂₈Te₇₂", "nominal_atomic_percent": {"Ge": 28.0, "Te": 72.0}, "how_its_cells_were_made": "A learned potential (a NEP) cooled 6 melts of about 100 atoms (starting temperature 1200 K) at 0.7 K/ps, under 0.3 GPa, and another, PET-MAD, annealed them. VASP, in r²SCAN+rVV10 without spin, then relaxed each glass's atoms and volume at 0 K. The melts were cooled under a load, which was chosen to bring six trial glasses near their measured densities. So fast a quench leaves more disorder than a real glass has, and the composition may really crystallise or unmix.", "cell": "Number 5 of 6. One cell's values scatter about the glass's.", "atoms_in_the_cell": {"Ge": 28, "Te": 72}, "structure": {"method": "A learned potential's quench, last relaxed in r²SCAN+rVV10 by our DFT code.", "cubic_cell_side_angstrom": 15.027, "positions_angstrom": {"Ge": [[1.21, 9.36, 10.01], [2.36, 7.04, 0.91], [13.83, 10.15, 12.72], [6.18, 5.65, 3.93], [6.94, 8.02, 10.79], [3.23, 11.33, 8.11], [3.54, 12.01, 13.9], [11.46, 10.58, 4.77], [13.34, 7.8, 6.7], [6.83, 13.49, 1.37], [3.97, 3.42, 9.12], [9.35, 10.12, 12.92], [7.19, 9.32, 5.02], [14.79, 9.78, 3.6], [10.22, 8.62, 8.09], [6.96, 9.54, 0.39], [0.6, 13.37, 14.79], [11.88, 1.09, 10.44], [3.17, 0.11, 8.08], [12.2, 13.3, 12.81], [9.35, 0.8, 3.48], [5.35, 5.11, 0.44], [1.02, 5.4, 9.31], [10.62, 1.96, 13.97], [9.19, 13.04, 0.52], [6.8, 3.24, 12.51], [13.63, 6.62, 14.53], [7.54, 5.83, 6.85]], "Te": [[13.01, 1.01, 5.18], [4.3, 4.28, 2.72], [5.59, 1.71, 7.93], [5.27, 5.51, 10.04], [11.92, 10.51, 7.38], [11.08, 13.94, 9.21], [2.23, 12.09, 1.28], [4.28, 3.46, 13.72], [13.8, 5.0, 6.27], [12.2, 3.06, 1.29], [10.82, 4.39, 12.89], [7.85, 1.99, 14.69], [9.26, 7.66, 5.82], [4.08, 2.3, 5.54], [2.19, 3.92, 7.26], [13.59, 2.14, 8.62], [7.63, 3.81, 5.17], [7.68, 7.24, 2.56], [7.88, 4.63, 0.9], [5.13, 9.98, 11.44], [8.3, 14.18, 9.34], [5.75, 1.08, 11.09], [9.77, 2.49, 11.06], [2.67, 6.13, 11.22], [0.03, 4.54, 13.89], [0.63, 11.48, 8.46], [5.32, 14.25, 14.29], [13.28, 12.15, 3.76], [6.55, 10.58, 7.45], [1.21, 6.8, 4.44], [12.7, 11.62, 10.86], [11.53, 5.71, 0.79], [9.83, 0.44, 6.0], [12.2, 8.1, 12.91], [14.35, 7.6, 9.49], [9.0, 11.29, 4.11], [3.79, 1.26, 0.41], [8.36, 13.03, 6.65], [3.81, 14.31, 5.43], [13.35, 11.83, 14.76], [3.29, 8.07, 3.1], [4.5, 7.4, 14.38], [4.34, 13.15, 9.56], [10.2, 3.36, 3.41], [13.4, 0.62, 12.58], [14.03, 13.7, 6.22], [4.08, 11.33, 5.64], [12.45, 8.37, 3.78], [5.22, 6.78, 6.1], [5.84, 11.32, 2.34], [8.54, 9.97, 9.59], [0.72, 9.0, 6.13], [1.52, 14.97, 3.12], [8.22, 7.64, 13.1], [0.45, 2.2, 4.3], [1.42, 4.57, 1.3], [14.89, 14.71, 8.92], [1.76, 13.57, 12.51], [0.1, 8.37, 0.73], [1.35, 9.54, 12.63], [8.05, 4.87, 9.13], [10.91, 14.52, 1.84], [11.22, 4.69, 7.28], [6.87, 11.34, 13.26], [9.58, 13.56, 12.99], [9.67, 10.43, 0.66], [3.02, 1.79, 10.96], [11.28, 6.52, 9.34], [14.71, 0.45, 0.93], [14.86, 3.49, 10.77], [3.59, 8.86, 9.03], [6.81, 0.34, 3.18]]}}, "density": {"method": "The volume that VASP's r²SCAN+rVV10 gave after the learned potential's quench.", "known_error": "It was about 4% under the measured density in 32 chalcogenide glasses and films.", "g_per_cm3": 5.49}, "thermal_conductivity": {"method": "Calculated by the harmonic theory of Allen and Feldman, in r²SCAN+rVV10 without spin, by our plane-wave PAW DFT code. That relaxed the cell's atoms again at its volume, to 0.003 eV/Å, and found its force constants by perturbation theory, at 300 eV and Γ. They were interpolated to 4×4×4 wavevectors. The long-ranged forces of the Born charges are left out in this cell, where the filled and empty levels at that k-point, which may be a defect's, lie within 0.5 eV, and the levels there are smeared by 0.05 eV. A mode's diffusivity sums its couplings to the others by the heat flux, and we gave that sum's delta function a Gaussian's standard deviation of 0.28 meV, which is four spacings of the lower half of the modes. The modes have Bose–Einstein statistics, and the structure is frozen at every temperature. Anharmonicity, the long free paths of sound waves, any electrons' heat and a film's interfaces are left out.", "known_error": "It usually reads low, and it failed its check on changes. For about 35 chalcogenide glasses and films at room temperature, it gave a median of about 0.75 of the measured value, and 0.6 to 1.15 for eight in ten. Most bulk selenides read about 0.7, as did Ge₂Sb₂Te₅, the best-measured film, while one laboratory's films and two Te-rich glasses mostly read high. It followed the changes among bulk Ge–Ga–Se glasses, but among like tellurides it did worse than assuming none. Other temperatures are unchecked, and many such glasses soften or crystallise below 600 K.", "cautions": ["Some of these results are doubtful; see the notes after them."], "at_300_k_w_per_m_k": 0.13, "along_x_y_and_z_at_300_k_w_per_m_k": [0.125, 0.132, 0.132], "by_temperature_w_per_m_k": {"100 K": 0.123, "150 K": 0.127, "200 K": 0.128, "250 K": 0.129, "300 K": 0.13, "400 K": 0.13, "500 K": 0.13, "600 K": 0.13}, "notes_on_the_results": {"cautions": ["In this cell, some interpolated modes away from Γ are imaginary, and are left out."]}}, "run_times": ["r²SCAN+rVV10 relaxation, perturbation theory and Allen–Feldman sums in our DFT code (100 atoms): 2,600 s on 16 vCPUs (AMD EPYC)."]}